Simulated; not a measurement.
{"formula": "Sc2Al", "space_group": "P6_3/mmc", "property": "magnetic moments under pressure", "method": {"name": "r²SCAN, from cells of slightly less and more volume with the shape and atoms relaxed, at 0 K", "program": "dft", "known_error": "In our tests of r²SCAN on three strongly magnetic metals, the net moment's fall with pressure was within 12% of the measured one in two of them, but three times too small in YFe₂, and in 29 crystals whose d ln m/d ln V was 1 or more, another meta-GGA found no magnetic order in half, and typically differed by a factor of two in the rest."}, "caution": "The crystal's structure or ground state is in some doubt; see the notes after the results.", "values": {"log_moment_slope_with_log_volume": 0.77, "hydrostatic_bulk_modulus_GPa": 73.2}, "structure": {"cell": {"a": 4.891, "c": 6.167}, "sites": [["Sc", "2a", 0, 0, 0], ["Sc", "2c", "1/3", "2/3", 0.25], ["Al", "2d", "1/3", "2/3", 0.75]], "relaxed_in": "r²SCAN", "starting_structure": "a calculated one from the Materials Project"}, "ground_state": {"method": "r²SCAN", "program": "dft", "energy_above_hull_meV_per_atom": 0, "magnetic_order": "ferromagnetic", "kind_of_order_is_decided_in_this_method": false}, "notes_on_the_results": {"notes": ["With 2% less and more volume (steps of 0.02 in ln V), and the shape and atoms relaxed, in the same magnetic order, the pressure changes by +1.52 and −1.41 GPa, which is a bulk modulus of 73.2 GPa. Each 1% of volume changes a by 0.31% and c by 0.38%.", "The integral of the spin density's size, which is 0.29 μB per atom, changes by −1.55% when squeezed and by +1.53% when stretched, so d ln m/d ln V is 0.77. The net moment changes by −0.008 and +0.007 μB per formula unit.", "The remaining notes are on the crystal's structure and ground state.", "The magnetic order is undecided, since the lowest states are too close to rank with confidence. DFT often gives a metal weak moments that the real one lacks, so this one's may not be real."]}, "run_times": {"this_property": ["r²SCAN relaxation in a fixed cell, 5 runs (6 atoms, 800 k-points, spin-polarised, 1 step): 7 to 10 s each on 16 vCPUs (AMD EPYC), summing to 43 s."]}}